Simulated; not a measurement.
{"material": "amorphous Sc₀.₇Hf₀.₃O₁.₆₅ on Si", "family": "amorphous insulators on silicon, germanium and other cubic channels", "design": {"channel": "Si", "host": "Sc", "guest": "Hf", "share": 0.3, "nitrogen": 0}, "what": "one cell of amorphous Sc₀.₇Hf₀.₃O₁.₆₅", "formula": "Hf12Sc28O66", "method": "Quenched from the melt with the learned potential PET-MAD, which also gave the vibrations, and relaxed with its cell in r²SCAN (our DFT code). The gap with vibrations is from one snapshot, so its difference from the gap at rest is noisy. A gap is at Γ. It passes over one filled level for every 20 anions, and up to as many empty ones that are spread over fewer than ten atoms. Our DFT code is version 0.2.0, and VASP is version 6.6.1, in our patched build r10. PET-MAD gives forces in two ways, as the gradient of its energy and by a quicker direct prediction, which needn't agree with it. This cell was quenched with the gradient, and the glasses in the method's own check against measurements with the direct forces. The optical permittivity is from r²SCAN in VASP.", "check_against_measurements": {"summary": "This method failed its check, against internal photoemission from one group on 12 channels and photoemission from seven groups on silicon. Between channels, a change in the insulator's conduction edge over the channel's valence edge was 0.68 eV off (root mean square), where 0.5 was allowed and predicting no change gives 0.70. A change of insulator was 0.69 eV off for electrons, against 0.64, and 0.87 for holes, against 0.92. Without silica, both were about twice as far off as predicting no change. Against internal photoemission, the conduction edges of insulators other than silica lay 0.5 eV too low on silicon, on average, and 0.5 eV too high on germanium. Barriers for holes were 0.7 eV too high on average, and Al₂O₃'s and HfO₂'s on silicon 0.9 to 2.3 eV too high. Nine of the alloy channels weren't compared, SiGe among them. The channel's gap, which the barrier for electrons subtracts, is unchecked, as are the density, the permittivity and the bonds.", "properties": {}}, "caveats": ["By our own rule, a cell is partly crystallised if its cations' strongest Bragg peak is over half a perfect crystal's. Glassy ones have 0.15 to 0.4 of it, and some lie between.", "The hybrid's gaps of these glasses can miss those of real films by about 2 eV either way. Silica's is 9.9 eV against a measured 8.9 (Afanas'ev and Stesmans, 2000)."], "quench_ps": 13.8, "partly_crystallised": false, "density_g_cm3": 5.385, "optical_permittivity_zz": 4.105, "gap_ev": {"r2scan": 4.56, "hse06": 5.7, "dielectric_dependent_pbe0": 6.39, "dielectric_dependent_pbe0_with_vibrations": 6.104}, "cations": {"Hf": {"anions_around": 6.167, "median_bond_angstrom": 2.083}, "Sc": {"anions_around": 5.857, "median_bond_angstrom": 2.098}}, "largest_force_left_ev_angstrom": 0.039, "structure_from_learned_potential": {"lattice_angstrom": [[11.135, 0.0, 0.0], [0.0, 11.135, 0.0], [0.0, 0.0, 11.135]], "sites_fractional": [["O", 0.3512, 0.5124, 0.1048], ["O", 0.8485, 0.9971, 0.1021], ["O", 0.6841, 0.283, 0.9323], ["O", 0.7645, 0.9414, 0.4713], ["O", 0.7042, 0.8501, 0.2296], ["O", 0.65, 0.3381, 0.7074], ["Hf", 0.3287, 0.1742, 0.5457], ["Sc", 0.4925, 0.5296, 0.2052], ["Sc", 0.4308, 0.648, 0.4567], ["Hf", 0.1521, 0.1847, 0.8559], ["Hf", 0.5223, 0.2629, 0.8286], ["Hf", 0.6006, 0.6605, 0.6909], ["Sc", 0.1304, 0.1104, 0.3147], ["O", 0.0483, 0.593, 0.5442], ["O", 0.1775, 0.8491, 0.7419], ["O", 0.235, 0.1287, 0.6996], ["Sc", 0.2832, 0.8521, 0.1526], ["O", 0.4719, 0.3324, 0.209], ["O", 0.4215, 0.4883, 0.381], ["Sc", 0.8615, 0.3086, 0.3383], ["O", 0.3594, 0.8098, 0.3305], ["O", 0.4909, 0.2361, 0.4588], ["Sc", 0.0144, 0.3244, 0.1086], ["Hf", 0.1791, 0.5476, 0.1361], ["O", 0.1965, 0.5177, 0.7017], ["O", 0.6372, 0.4829, 0.1106], ["O", 0.401, 0.3804, 0.8916], ["O", 0.3075, 0.8932, 0.9727], ["O", 0.5766, 0.7533, 0.5247], ["Sc", 0.4142, 0.0477, 0.9973], ["Sc", 0.7568, 0.0251, 0.3007], ["Sc", 0.8556, 0.5616, 0.5951], ["O", 0.4885, 0.0878, 0.8313], ["Sc", 0.1183, 0.9918, 0.6567], ["O", 0.8627, 0.7057, 0.4768], ["O", 0.8431, 0.159, 0.7671], ["O", 0.1722, 0.5424, 0.32], ["O", 0.4974, 0.2101, 0.0272], ["Sc", 0.2857, 0.3726, 0.3382], ["O", 0.9462, 0.9823, 0.6033], ["O", 0.2158, 0.3221, 0.5001], ["O", 0.1737, 0.0503, 0.4804], ["Sc", 0.706, 0.6647, 0.3959], ["Sc", 0.8794, 0.7502, 0.865], ["O", 0.1992, 0.3452, 0.1788], ["Sc", 0.4459, 0.7547, 0.9246], ["O", 0.1541, 0.9701, 0.2017], ["Hf", 0.9409, 0.8685, 0.4527], ["O", 0.1654, 0.7248, 0.0948], ["O", 0.5377, 0.82, 0.755], ["Hf", 0.9909, 0.5878, 0.35], ["O", 0.9406, 0.4294, 0.4461], ["O", 0.5502, 0.6724, 0.3075], ["Sc", 0.9985, 0.8888, 0.1657], ["O", 0.998, 0.864, 0.9738], ["O", 0.4223, 0.2912, 0.6687], ["O", 0.0079, 0.1991, 0.9807], ["O", 0.0007, 0.7639, 0.2987], ["O", 0.1428, 0.4429, 0.9845], ["O", 0.4672, 0.5448, 0.6234], ["Sc", 0.5699, 0.9363, 0.5274], ["O", 0.5245, 0.6068, 0.8456], ["O", 0.4191, 0.9926, 0.1742], ["O", 0.9974, 0.5129, 0.1703], ["O", 0.9211, 0.4359, 0.6997], ["O", 0.3028, 0.1791, 0.3367], ["Sc", 0.3681, 0.5211, 0.7851], ["Sc", 0.1626, 0.7978, 0.9125], ["Sc", 0.4833, 0.1523, 0.2967], ["Sc", 0.9161, 0.0444, 0.9253], ["O", 0.0362, 0.6649, 0.8136], ["O", 0.0591, 0.0385, 0.8216], ["Hf", 0.5224, 0.8477, 0.2367], ["Sc", 0.8166, 0.531, 0.1041], ["O", 0.5703, 0.9109, 0.9911], ["Hf", 0.6418, 0.2999, 0.1089], ["O", 0.5665, 0.9911, 0.3558], ["Hf", 0.806, 0.0908, 0.6006], ["O", 0.3975, 0.9971, 0.5383], ["O", 0.6869, 0.5363, 0.5299], ["O", 0.2946, 0.6726, 0.8556], ["Hf", 0.1625, 0.6935, 0.6508], ["Sc", 0.3461, 0.3255, 0.0598], ["O", 0.6454, 0.0387, 0.6522], ["Sc", 0.7358, 0.8665, 0.0502], ["O", 0.0992, 0.3254, 0.7621], ["O", 0.7872, 0.9134, 0.8683], ["O", 0.1044, 0.8304, 0.5259], ["O", 0.8027, 0.6992, 0.0158], ["O", 0.3099, 0.7289, 0.5581], ["O", 0.2734, 0.1696, 0.9843], ["O", 0.4445, 0.7426, 0.1083], ["Sc", 0.6164, 0.9634, 0.8154], ["O", 0.6652, 0.1718, 0.2357], ["O", 0.7788, 0.665, 0.7298], ["O", 0.8008, 0.1881, 0.4538], ["Sc", 0.0885, 0.4109, 0.5864], ["Sc", 0.8053, 0.3292, 0.8084], ["Hf", 0.0439, 0.4815, 0.8432], ["O", 0.0064, 0.2346, 0.2716], ["O", 0.8237, 0.343, 0.1573], ["O", 0.8109, 0.5745, 0.284], ["Sc", 0.5417, 0.3794, 0.5621], ["O", 0.9451, 0.9919, 0.3213], ["O", 0.895, 0.4481, 0.939], ["Sc", 0.2741, 0.8871, 0.4661]]}, "structure_after_r2scan": {"lattice_angstrom": [[11.417, 0.074, -0.038], [0.074, 10.912, 0.132], [-0.038, 0.132, 11.034]], "sites_fractional": [["O", 0.3295, 0.49, 0.1451], ["O", 0.8405, 0.996, 0.0989], ["O", 0.6814, 0.2871, 0.9362], ["O", 0.7635, 0.9523, 0.4671], ["O", 0.7052, 0.8332, 0.2294], ["O", 0.6465, 0.349, 0.7142], ["Hf", 0.3342, 0.1795, 0.5492], ["Sc", 0.4891, 0.5356, 0.2021], ["Sc", 0.4344, 0.6545, 0.4557], ["Hf", 0.1535, 0.1778, 0.8558], ["Hf", 0.5226, 0.2703, 0.8358], ["Hf", 0.6001, 0.6583, 0.6933], ["Sc", 0.1532, 0.1412, 0.3021], ["O", 0.0449, 0.5978, 0.5399], ["O", 0.1792, 0.8504, 0.7338], ["O", 0.2411, 0.127, 0.7014], ["Sc", 0.2807, 0.8562, 0.1544], ["O", 0.484, 0.3315, 0.2117], ["O", 0.4261, 0.4882, 0.3847], ["Sc", 0.8563, 0.3099, 0.3429], ["O", 0.3625, 0.8094, 0.3226], ["O", 0.5074, 0.2258, 0.4777], ["Sc", 0.0089, 0.317, 0.1109], ["Hf", 0.1667, 0.553, 0.1319], ["O", 0.1944, 0.5173, 0.6976], ["O", 0.6372, 0.4881, 0.1139], ["O", 0.3984, 0.3841, 0.9043], ["O", 0.3084, 0.8906, 0.9678], ["O", 0.5775, 0.7584, 0.5263], ["Sc", 0.415, 0.0446, 0.9934], ["Sc", 0.7539, 0.0134, 0.2854], ["Sc", 0.8501, 0.5589, 0.5909], ["O", 0.4956, 0.091, 0.8312], ["Sc", 0.1189, 0.9984, 0.6455], ["O", 0.8581, 0.7096, 0.4742], ["O", 0.8383, 0.1577, 0.7748], ["O", 0.1637, 0.538, 0.3174], ["O", 0.4988, 0.2066, 0.0317], ["Sc", 0.286, 0.3877, 0.3332], ["O", 0.9474, 0.9889, 0.598], ["O", 0.2183, 0.3285, 0.4972], ["O", 0.1823, 0.0657, 0.4754], ["Sc", 0.707, 0.6719, 0.3858], ["Sc", 0.8803, 0.7475, 0.8581], ["O", 0.1912, 0.3033, 0.1885], ["Sc", 0.4391, 0.7431, 0.9214], ["O", 0.1575, 0.9746, 0.2143], ["Hf", 0.9382, 0.8734, 0.4507], ["O", 0.1636, 0.7301, 0.093], ["O", 0.5367, 0.8154, 0.7655], ["Hf", 0.9874, 0.5867, 0.349], ["O", 0.9427, 0.4286, 0.4494], ["O", 0.55, 0.6732, 0.3064], ["Sc", 0.0023, 0.8988, 0.1671], ["O", 0.9978, 0.8671, 0.9737], ["O", 0.4206, 0.3093, 0.6752], ["O", 0.0145, 0.1878, 0.9852], ["O", 0.9979, 0.7647, 0.2944], ["O", 0.1402, 0.4387, 0.9896], ["O", 0.4684, 0.5522, 0.6197], ["Sc", 0.5715, 0.9427, 0.5191], ["O", 0.5197, 0.5952, 0.8439], ["O", 0.4108, 0.9887, 0.1679], ["O", 0.995, 0.5107, 0.1694], ["O", 0.9211, 0.4369, 0.7033], ["O", 0.3246, 0.1909, 0.3471], ["Sc", 0.365, 0.5132, 0.7754], ["Sc", 0.1618, 0.8018, 0.9067], ["Sc", 0.4958, 0.1614, 0.3109], ["Sc", 0.917, 0.0432, 0.9205], ["O", 0.0378, 0.6663, 0.8122], ["O", 0.0582, 0.0371, 0.8136], ["Hf", 0.5234, 0.8451, 0.2153], ["Sc", 0.816, 0.5261, 0.104], ["O", 0.5729, 0.9013, 0.0107], ["Hf", 0.6421, 0.3021, 0.1132], ["O", 0.5683, 0.9837, 0.3394], ["Hf", 0.8027, 0.0915, 0.6054], ["O", 0.3999, 0.9976, 0.5299], ["O", 0.6856, 0.5366, 0.5262], ["O", 0.2919, 0.6651, 0.8583], ["Hf", 0.1611, 0.6964, 0.6407], ["Sc", 0.3453, 0.3141, 0.0676], ["O", 0.6473, 0.0302, 0.6548], ["Sc", 0.7427, 0.8566, 0.0497], ["O", 0.0993, 0.3219, 0.7605], ["O", 0.7855, 0.9097, 0.8674], ["O", 0.1049, 0.8413, 0.5152], ["O", 0.8096, 0.6917, 0.0098], ["O", 0.3046, 0.7305, 0.5484], ["O", 0.2772, 0.1641, 0.9826], ["O", 0.4386, 0.7195, 0.1064], ["Sc", 0.6168, 0.96, 0.8187], ["O", 0.6762, 0.1789, 0.2502], ["O", 0.7761, 0.6619, 0.7296], ["O", 0.7954, 0.2203, 0.4852], ["Sc", 0.0879, 0.4105, 0.5832], ["Sc", 0.8013, 0.333, 0.8115], ["Hf", 0.0439, 0.4783, 0.8422], ["O", 0.997, 0.2314, 0.2794], ["O", 0.8222, 0.3404, 0.1551], ["O", 0.8118, 0.568, 0.2861], ["Sc", 0.5471, 0.385, 0.5622], ["O", 0.9323, 0.9906, 0.313], ["O", 0.9004, 0.4409, 0.9415], ["Sc", 0.274, 0.8955, 0.4534]]}, "run_times": ["r²SCAN and HSE06 on the channel's crystal in our DFT code (8 atoms): 26 s on 16 vCPUs (Intel Xeon).", "melt and quench of the insulator on the channel with PET-MAD, 10 runs (218 atoms): 603 to 1,616 s each on 16 vCPUs (AMD EPYC, Intel Xeon).", "r²SCAN relaxation of the stack in our DFT code, 10 runs (218 atoms): 156 to 332 s each on 16 vCPUs (AMD EPYC, Intel Xeon).", "melt, quench and vibrations of the glass with PET-MAD, on its energy's gradient, 6 runs (106 atoms): 1,701 to 3,241 s each on 4 vCPUs (AMD EPYC, Intel Xeon).", "r²SCAN relaxation of the glass in our DFT code, 6 runs (106 atoms): 97 to 909 s each on 16 vCPUs (AMD EPYC, Intel Xeon).", "levels of the glass in our DFT code, once with HSE06 and twice with dielectric-dependent PBE0, 6 runs (106 atoms): 314 to 906 s each on 16 vCPUs (AMD EPYC, Intel Xeon)."]}